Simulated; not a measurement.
{"step": "Sc(Me-amd)Cp2* → ScCp2* + Me-amd*", "covered_by": "(Cp)*, 4 in the cell, or 2.0 a nm²", "abbreviations": {"Me-amd": "N,N'-dimethylacetamidinate, C4H9N2", "Cp": "cyclopentadienyl, C5H5"}, "face": "Al₃Sc(111)", "about": "Part of a network of reactions for the thermal atomic layer deposition of Al3Sc on itself. The slab was cut from the crystal at rev-vdW-DF2's lattice (a = 4.094 Å), and is 7.3 Å thick, with its lowest 50% of atoms held and Al and Sc outermost. In rev-vdW-DF2 it had the lowest surface energy of 9 endings of 5 low-index faces that aren't polar, each in its smallest cell, at chemical potentials midway between those of the film's equilibria with its two neighbouring solids. In rev-vdW-DF2's tests of this slab with Cl, CO and an adatom, a finer k-mesh than the energies' moved an energy of adsorption by up to 0.03 eV (2.3%), a wider cell (where the site was the same) by 0.04 eV (2.8%), and more held layers by 0.11 eV (7.6%), where the percentages are of those energies' mean size.", "method": "Plane-wave PAW DFT in our DFT code. rev-vdW-DF2 made the structures and vibrations, from starts that learned potentials proposed, and r²SCAN+rVV10, optB88-vdW and RPBE are single points on those structures. optB88-vdW is close kin to rev-vdW-DF2, so their agreement shows little. RPBE has no dispersion, so it binds large fragments too weakly, to the slab and to each other. A star marks what is adsorbed. Energies are electronic, with no zero-point energy unless they say so. PET-MAD ran with D3 dispersion. The slab is Al84Sc28, with its lowest 56 atoms held, in a cell of 2.03 nm² by 27.5 Å, with a dipole correction. Its k-mesh is 2×2 shifted for structures and 2×2 shifted for energies, which are extrapolated from a Gaussian smearing of 0.2 eV. Each energy had a search for lower electronic states. rev-vdW-DF2's also tested for a magnet, and the other methods have spin only where it found one. In a bond or a structure the slab's atoms are marked (s) and the layer's (l), and z is from the slab's highest atom under the layer alone. Atoms count as bonded within 1.22 times the sum of their covalent radii plus 0.1 Å, and hollows of different stacking aren't told apart. Wavenumbers are with the slab held still, so by the reduced mass the stretch of a bond to one of its atoms is too low, by up to about half where that atom is much the lighter. The layer is held still too, so the stretch of a heavy atom's bond to one of its light atoms can be several times too low. The layer's copies are spectators, and whatever the equation names is added to them. Every structure has that same count, which stay whole on the slab but are arranged anew, and its energy is taken against the layer alone, as its own search arranged it, which needn't be the lowest way. What is added can squeeze the spectators into the rest of a small cell, which can cost more than on a wide face at this coverage. Only a metal atom that is added, bare or in a complex, may bond to spectators, and not if one of its ligands is their like. Any other bond to one counts as another species, and so as another step. Whether such a layer would form, or last at a process's temperature, isn't tested here. Each reactant and product is at its lowest found, in a cell of its own with the whole layer. But Sc(Me-amd)Cp2* was sought by landing the free molecule, so a lower form may lie behind a barrier. A path may pass through such a form, and the values still count from the given one.", "the_layer_alone_in_rev-vdW-DF2": {"copies_by_their_bonds": {"C to 1 Sc (×5)": 4}}, "search": "The learned potential PET-MAD began 32 scans, tried tops in 48 further arrangements of the spectators, and refined the lowest. DFT tried 1 of its lowest paths, and a lower one may exist. Moves between sites, of the spectators too, are taken to be faster than the step.", "known_errors": ["Against 15 barriers of small molecules on Ru, Rh, Ir and NiAl, derived from measurements (three are those of functionals that match molecular beams, one of them RPBE), the mean absolute error was 0.41 eV (46% of the mean size) in rev-vdW-DF2, 0.50 (55%) in r²SCAN+rVV10, 0.35 (39%) in optB88-vdW and 0.16 (18%) in RPBE. On average rev-vdW-DF2 put the 7 from the gas 0.56 eV (77%) too low, the 5 splittings on the surface 0.29 eV (31%) too low and the 3 recombinations 0.28 eV (22%) too high. In rev-vdW-DF2, 29 differences between them of over 0.2 eV (0.87 on average) were 58% off, and 86% had the right sign. So rev-vdW-DF2 missed our pass mark (0.2 eV and 25%, with differences under 50% off and 85% right in sign). RPBE met it. Trends between faces are barely tested. No measured case had a halogen, a precursor or a large ligand, or was on Mo or a silicide.", "In all 26 whole reactions that were checked against tabulated enthalpies (of metal halides, carbonyls and RuO₄), all four methods put the way from the gaseous precursor to the film too far uphill, by a mean 1.6 to 1.9 eV a molecule (47% to 57% of the mean size). Their spread doesn't show this error, and how it's shared among the steps is unknown.", "That check is of clean faces. Among spectators only two values were checked, water's binding among O on Ru and CO's barrier to burning among O on Rh (with 0.44 of a layer, against the measured 0.5), and the mean absolute error was 0.18 eV (20% of the mean size) in rev-vdW-DF2, 0.33 (37%) in r²SCAN+rVV10, 0.18 (21%) in optB88-vdW and 0.27 (30%) in RPBE. These are too few for a pass.", "A lower arrangement may exist. A fragment that is no step's reactant has seldom had such a start.", "It found one for 1 of the 2 that had none.", "In 14 random cases with no spin in the narrower cells, VASP's r²SCAN+rVV10 gave the saddles' heights over their two ends within 0.008 eV of this program's on average (1.0% of their mean size), and 0.04 eV at worst."], "outcome": "The top is a saddle that was converged on DFT's forces, with a negative curvature along its mode. DFT relaxations from its two sides gave the structures before and after it. Those could stop at 0.05 eV/Å, so either may be a shelf and no true minimum. It's the highest point of a path of several stages, not all of which DFT followed. The reactants are still whole on both sides of this saddle, so it only changes how they're bound. ", "top_above_the_reactants_eV": {"covered": {"r²SCAN+rVV10": 2.84, "optB88-vdW": 2.64, "RPBE": 3.33}}, "top_above_the_free_molecule_eV": {"covered": {"r²SCAN+rVV10": 1.79, "optB88-vdW": 1.33, "RPBE": 3.83, "signs": "agree"}}, "rates": {"about": "By transition-state theory, at kT/h over the highest in free energy of the top and the two sides, with no tunnelling, diffusion or count of equivalent paths. Where two fragments meet, a constant is per site, and is to be multiplied by both coverages. The adsorbate's atoms vibrate harmonically on a rigid slab, with imaginary modes and those under 50 cm⁻¹ raised to that, which understates the entropy of what is loosely bound. They leave out the layer's own vibrations and the entropy of its arrangements. The products apart have no energy here, so no rise to them is counted.", "°C": [200, 300, 400], "forward": {"rev-vdW-DF2_zero_point_change_to_the_top_eV": 0.01, "rev-vdW-DF2_prefactor_over_the_top_at_300_°C_per_s": "2.1e+10", "log10_rate_constant_per_s": {"rev-vdW-DF2": [-18.2, -13.3, -9.8], "r²SCAN+rVV10": [-19.9, -14.7, -11.0], "optB88-vdW": [-17.8, -12.9, -9.5], "RPBE": [-25.2, -19.0, -14.7], "range": [7.4, 6.1, 5.2], "range_without_RPBE": [2.1, 1.8, 1.5]}}, "from_the_gas": {"about": "Of an ideal gas that is trapped at every collision, and then either leaves or takes this step, on 15 sites a nm². It assumes a free way to where the path begins, which may be a ready hole in the layer, so the real chance may be orders of magnitude lower.", "collisions_per_site_and_s_at_10_Pa": [5000.0, 4500.0, 4200.0], "log10_chance_per_collision_if_the_way_in_is_free": {"rev-vdW-DF2": [-26.6, -23.4, -21.1], "r²SCAN+rVV10": [-28.2, -24.7, -22.3], "optB88-vdW": [-23.3, -20.7, -18.8], "RPBE": [-49.9, -42.7, -37.6], "range": [26.6, 22.0, 18.8], "range_without_RPBE": [4.9, 4.0, 3.5]}}}, "in_rev-vdW-DF2": {"apart": {"Sc(Me-amd)Cp2*": "C to 1 Sc"}, "along_the_path": {"before": {"eV_against_the_top_on_the_structures_mesh": -0.43, "parting_Sc1–N12_Å": 2.19, "bonded": "N to 1 Al"}, "top": {"eV_against_the_top_on_the_structures_mesh": 0.0, "parting_Sc1–N12_Å": 2.64, "bonded": "N to 1 Al; C to 1 Sc; H to 1 Sc"}, "after": {"eV_against_the_top_on_the_structures_mesh": -0.41, "parting_Sc1–N12_Å": 3.53, "bonded": "N to 1 Al (×2)"}}, "at_the_top": {"bonds_to_the_slab_Å": {"N6–Al(s)": [2.02], "C33–Sc(s)": [2.82], "H34–Sc(s)": [2.24]}, "own_bonds_Å": {"C2–N6": 1.47, "N6–C7": 1.34, "C7–C8": 1.51, "Sc1–N12": 2.64, "C7–N12": 1.35, "N12–C13": 1.44, "Sc1–H14": 2.18, "Sc1–C17": 2.47, "Sc1–C19": 2.48, "C17–C19": 1.42, "Sc1–C21": 2.48, "C19–C21": 1.42, "Sc1–C23": 2.49, "C21–C23": 1.42, "Sc1–C25": 2.48, "C17–C25": 1.42, "C23–C25": 1.42, "Sc1–C27": 2.5, "Sc1–C29": 2.47, "C27–C29": 1.42, "Sc1–C31": 2.41, "C29–C31": 1.41, "Sc1–C33": 2.4, "C31–C33": 1.42, "Sc1–C35": 2.45, "C27–C35": 1.42, "C33–C35": 1.42}, "bader_charge_e": -0.59, "bader_charges_e": {"Sc1": 1.59, "C2": 0.31, "N6": -1.31, "C7": 0.95, "C8": 0.0, "N12": -1.21, "C13": 0.29, "C17": -0.14, "C19": -0.14, "C21": -0.16, "C23": -0.16, "C25": -0.17, "C27": -0.13, "C29": -0.16, "C31": -0.16, "C33": -0.23, "C35": -0.17}, "work_function_eV": {"the_layer_alone": 3.96, "with_it": 3.32}, "moment_of_the_cell_μB": 0.43, "wavenumbers_cm-1": "48i 40 48 56 58 71 79 84 98 104 121 144 167 181 187 200 230 236 258 265 275 296 315 323 356 364 398 404 511 525 586 595 601 602 606 762 768 773 775 780 788 819 825 830 831 832 866 877 880 935 937 987 993 1004 1009 1013 1032 1048 1051 1052 1057 1071 1077 1093 1109 1122 1124 1134 1227 1248 1341 1346 1349 1354 1357 1359 1362 1367 1405 1408 1410 1415 1423 1428 1430 1434 1444 1467 1511 2630 2832 2842 2890 2948 2952 2954 2998 3003 3085 3098 3113 3120 3123 3126 3138 3140 3147 3154", "to_the_nearest_spectators_Å": ["H14–H(l) 2.06", "H5–H(l) 2.28", "C7–H(l) 2.45"]}}, "notes": ["The clean face's top is no saddle.", "The two faces' tops are bound in unlike ways, so their difference includes a change of path.", "In RPBE the reactant lies above the free molecule at this structure, so barriers and rates from that state mean little there."], "run_times": ["a search for a fragment's layers with the learned potential PET-MAD (192 atoms): 4,096 s on 16 vCPUs (AMD EPYC).", "anneals by molecular dynamics, and relaxations with a learned potential, and not DFT (152 atoms): 189 s on one shared H100.", "relaxations with a learned potential, and not DFT (152 atoms): 2 s on one shared H100.", "rev-vdW-DF2 relaxation of a slab in our DFT code, 5 runs (152 atoms): 259 to 800 s each on 16 vCPUs (AMD EPYC, Intel Xeon).", "rev-vdW-DF2 single point on a slab in our DFT code, with a search for lower electronic states, 4 runs (152 to 188 atoms): 66 to 400 s each on 16 vCPUs (AMD EPYC, Intel Xeon).", "a search for a fragment's poses with the learned potential PET-MAD (148 atoms): 2,035 s on 16 vCPUs (AMD EPYC).", "a search for a step's saddles with the learned potential PET-MAD, 2 runs (148 to 188 atoms): 5,132 to 6,558 s each on 16 vCPUs (AMD EPYC, Intel Xeon).", "a search for a fragment's poses among spectators with the learned potential PET-MAD (188 atoms): 1,022 s on 16 vCPUs (Intel Xeon).", "rev-vdW-DF2 search for a saddle and its ends in our DFT code, with the learned potential PET-MAD choosing the steps (188 atoms): 2,176 s on 16 vCPUs (AMD EPYC).", "r²SCAN+rVV10 single point on a slab in our DFT code, with a search for lower electronic states, 2 runs (152 to 188 atoms): 303 to 327 s each on 16 vCPUs (AMD EPYC, Intel Xeon).", "optB88-vdW single point on a slab in our DFT code, with a search for lower electronic states, 2 runs (152 to 188 atoms): 154 to 286 s each on 16 vCPUs (Intel Xeon).", "RPBE single point on a slab in our DFT code, with a search for lower electronic states, 2 runs (152 to 188 atoms): 76 to 370 s each on 16 vCPUs (Intel Xeon).", "rev-vdW-DF2 force constants of an adsorbate by finite differences in our DFT code, 6 runs (188 atoms): 2,283 to 5,602 s each on 16 vCPUs (AMD EPYC, Intel Xeon)."]}